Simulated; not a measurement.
{"formula": "Zr3Pd4Sb4", "space_group": "I-42m", "property": "Raman spectrum", "method": {"name": "harmonic modes at Γ, from force constants, Born charges and Raman tensors by perturbation theory in r²SCAN, with Placzek's formula for a powder's areas at 532 nm and 300 K, off resonance", "program": "The DFT code, with our own scripts for the modes, their symmetries and their areas", "known_error": "In our tests on 40 insulators, half of 110 measured Raman lines were met within 1.4%, and nine in ten within 7%; the line of largest area was the one that is measured strongest in 8 of 10 crystals (whose spectra we took from memory), and no efficiency was set against a measured one."}, "notes": ["Strongest means of largest area. Widths aren't calculated, and a narrow line may stand taller.", "Only a few kinds of bond are examined in naming a mode's motion, so it may also stretch others.", "Polar modes are given at their transverse frequencies, with only the Raman area that is scattered within about 15 cm⁻¹ of those. Their longitudinal and oblique waves scatter at other frequencies, and are left out of the lines, the total and the shares.", "Stability away from Γ wasn't calculated.", "The values leave out spin–orbit coupling."], "caution": "Some of these results are doubtful; see the notes after them.", "values": {"lines_allowed_by_symmetry": 19, "strongest_line_cm-1": 202, "strongest_line_percent_of_area": 20, "strongest_line_efficiency_1e-9_per_cm_per_sr": 2300, "total_efficiency_1e-9_per_cm_per_sr": 11000, "lines": [{"frequency_cm-1": 94, "symmetry": "E", "area_percent_of_strongest": 47, "kinetic_energy_and_motion": "Sb 65%, Pd 31%"}, {"frequency_cm-1": 99, "symmetry": "A1", "area_percent_of_strongest": 35, "kinetic_energy_and_motion": "Sb 68%, Pd 32%"}, {"frequency_cm-1": 110, "symmetry": "E", "area_percent_of_strongest": "<1", "kinetic_energy_and_motion": "Pd 67%, Sb 29%"}, {"frequency_cm-1": 117, "symmetry": "E", "area_percent_of_strongest": 2, "kinetic_energy_and_motion": "Sb 72%, Zr 18%"}, {"frequency_cm-1": 120, "symmetry": "B2", "area_percent_of_strongest": "<1", "kinetic_energy_and_motion": "Sb 74%, Zr 25%"}, {"frequency_cm-1": 129, "symmetry": "B1", "area_percent_of_strongest": 11, "kinetic_energy_and_motion": "Pd 80%, Zr 20%"}, {"frequency_cm-1": 137, "symmetry": "E", "area_percent_of_strongest": "<1", "kinetic_energy_and_motion": "Zr 52%, Sb 42%"}, {"frequency_cm-1": 139, "symmetry": "E", "area_percent_of_strongest": 11, "kinetic_energy_and_motion": "Pd 38%, Sb 32%, Zr 30%; stretches Pd–Sb"}, {"frequency_cm-1": 142, "symmetry": "B2", "area_percent_of_strongest": 15, "kinetic_energy_and_motion": "Pd 81%, Zr 17%"}, {"frequency_cm-1": 159, "symmetry": "A1", "area_percent_of_strongest": 98, "kinetic_energy_and_motion": "Pd 99%; stretches Pd–Sb"}, {"frequency_cm-1": 172, "symmetry": "B2", "area_percent_of_strongest": 7, "kinetic_energy_and_motion": "Sb 54%, Pd 35%; stretches Pd–Sb"}, {"frequency_cm-1": 177, "symmetry": "E", "area_percent_of_strongest": 15, "kinetic_energy_and_motion": "Sb 57%, Pd 37%; stretches Pd–Sb"}, {"frequency_cm-1": 178, "symmetry": "A1", "area_percent_of_strongest": 26, "kinetic_energy_and_motion": "Pd 69%, Sb 31%; stretches Pd–Sb"}, {"frequency_cm-1": 193, "symmetry": "B1", "area_percent_of_strongest": 26, "kinetic_energy_and_motion": "Zr 80%, Pd 20%"}, {"frequency_cm-1": 200, "symmetry": "B2", "area_percent_of_strongest": 64, "kinetic_energy_and_motion": "Zr 60%, Pd 40%"}, {"frequency_cm-1": 202, "symmetry": "E", "area_percent_of_strongest": 100, "kinetic_energy_and_motion": "Zr 58%, Pd 38%"}, {"frequency_cm-1": 206, "symmetry": "B2", "area_percent_of_strongest": 11, "kinetic_energy_and_motion": "Zr 64%, Sb 29%"}, {"frequency_cm-1": 212, "symmetry": "E", "area_percent_of_strongest": 9, "kinetic_energy_and_motion": "Zr 57%, Sb 25%, Pd 18%"}, {"frequency_cm-1": 219, "symmetry": "E", "area_percent_of_strongest": 14, "kinetic_energy_and_motion": "Zr 47%, Sb 33%, Pd 20%"}], "optical_modes_by_where_symmetry_allows_them": {"Raman": "3A1 + 2B1", "Raman and infrared": "5B2 + 9E", "neither Raman nor infrared": "2A2"}, "mean_electronic_permittivity": 17.1}, "structure": {"cell": {"a": 6.347, "c": 12.518}, "sites": [["Zr", "2a", 0, 0, 0], ["Zr", "4d", 0, 0.5, 0.25], ["Pd", "8i", 0.2401, 0.2401, 0.1288], ["Sb", "4c", 0, 0.5, 0], ["Sb", "4e", 0, 0, 0.2604]], "relaxed_in": "r²SCAN", "starting_structure": "a calculated one from the Open Quantum Materials Database"}, "ground_state": {"method": "r²SCAN", "program": "dft", "energy_above_hull_meV_per_atom": 0, "magnetic_order": "none"}, "notes_on_the_results": {"notes": ["The line at 159 cm⁻¹ is 98% as strong as the strongest, so a small error could make them change places.", "A spectrum might not resolve the strongest and the line at 200.4 cm⁻¹. As one line, they would have an efficiency of 3710 × 10⁻⁹ per cm and steradian, but only vibrations that symmetry makes equal count as one line here.", "For the three strongest lines, the sites with at least 15% of the kinetic energy are: Zr2 (38%), Pd (38%) and Zr1 (20%) in the E line at 202 cm⁻¹; Pd (99%) in the A1 line at 159 cm⁻¹; Pd (40%), Zr1 (37%) and Zr2 (23%) in the B2 line at 200 cm⁻¹. An element's sites are numbered in the structure's order.", "With a least direct gap of only 1.15 eV in r²SCAN, the Raman strengths are rough, and in our test a gap of 1.2 eV gave ZnO the wrong strongest line. They grow fast as a gap narrows, so any error in the gap shows in them, and a laser of 2.33 eV that is near the real gap, or above it, gives other strengths, by resonance.", "The remaining notes are on the crystal's structure and ground state.", "Without spin–orbit coupling, a narrow gap in r²SCAN of a compound of Sb, Te, Hg or Tl can be too wide as well as too narrow."]}, "run_times": {"this_property": ["r²SCAN DFPT Γ-point phonons, permittivity and Born charges with their ground state (11 atoms, 5×5×5 k-mesh, further k-points of its own for the field's response): 79 s on 16 vCPUs (AMD EPYC).", "r²SCAN DFPT Raman tensors and χ⁽²⁾ with their ground state (11 atoms, 4×4×4 k-mesh, 7×7×7 k-mesh for the density and further k-points of its own for the field's response): 8.0 min on 16 vCPUs (Intel Xeon).", "Together these used 2.5 vCPU-hours."]}}